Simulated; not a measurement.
{"fragment": "CH3CH2CH2CH", "formula": "C4H8", "face": "Rh(111)", "about": "Part of a network of reactions for the thermal atomic layer deposition of Rh on itself. The slab was cut from the crystal at rev-vdW-DF2's lattice (a = 3.811 Å), and is 6.6 Å thick, with its lowest 50% of atoms held. In rev-vdW-DF2's tests of this slab with Cl, CO and an adatom, a finer k-mesh than the energies' moved an energy of adsorption by up to 0.01 eV (0.6%), a wider cell (where the site was the same) by 0.04 eV (2.1%), and more held layers by 0.06 eV (3.0%), where the percentages are of those energies' mean size. The clean slab has no moment in rev-vdW-DF2, but r²SCAN+rVV10 has a magnetic state that is 3 meV an atom lower, which isn't used.", "method": "Plane-wave PAW DFT. rev-vdW-DF2 made the structures and vibrations, from starts that learned potentials proposed, and r²SCAN+rVV10, optB88-vdW and RPBE are single points on those structures. optB88-vdW is close kin to rev-vdW-DF2, so their agreement shows little, and RPBE has no dispersion, so it binds large fragments too weakly. A star marks what is adsorbed. Each fragment is alone in its cell on a clean face, where a film that grows is crowded and rough. Energies are electronic, with no zero-point energy unless they say so. The slab is Rh64, with its lowest 32 atoms held, in a cell of 1.01 nm² by 25 Å, with a dipole correction. Its k-mesh is 2×2 shifted for structures and 3×3 shifted for energies, which are extrapolated from a Gaussian smearing of 0.2 eV. Each energy had a search for lower electronic states. rev-vdW-DF2's also tested for a magnet, and the other methods have spin only where it found one. Free molecules and solids were relaxed in rev-vdW-DF2 too, in cells and meshes of their own, and each method has one cutoff for them and the slab. Atoms count as bonded within 1.22 times the sum of their covalent radii plus 0.1 Å, and hollows of different stacking aren't told apart. Wavenumbers are with the slab held still, so by the reduced mass the stretch of a bond to one of its atoms is too low, by up to about half where that atom is much the lighter.", "search": "The learned potential PET-MAD relaxed 56 starts, which were made by docking it at random sites. It then tried 32 changes to the lowest. Another learned potential relaxed 96 more starts. DFT relaxed 5 of the proposed structures.", "known_errors": ["Against 9 binding energies of H, O and small molecules on Ru, Rh and Ir, derived from measurements, the mean absolute error was 0.33 eV (29% of the mean size) in rev-vdW-DF2, 0.49 (43%) in r²SCAN+rVV10, 0.33 (29%) in optB88-vdW and 0.29 (25%) in RPBE. In rev-vdW-DF2, all of them were too strong. RPBE's error is mostly that of NH₃ and two alkanes, which it binds too weakly or not at all. In rev-vdW-DF2, 7 differences between them of over 0.2 eV (0.61 on average) were 25% off, and 100% had the right sign. So rev-vdW-DF2 missed our pass mark (0.2 eV and 25%, with differences under 50% off and 85% right in sign). Trends between faces are barely tested. No measured case had a halogen, a precursor or a large ligand, or was on Mo or a compound.", "A random 75 early fragments were searched again, about three times as hard and from another seed. In rev-vdW-DF2 that found a state over 0.1 eV lower (3% of a mean formation energy) in 6 of them, by at most 0.8 eV. The larger ones among them had had about 50 to 65 starts on PET-MAD, where later ones have 112."], "first_starts_that_became_something_else_on_PET-MAD": {"CH3CH2CH2C* + H*": 5, "cyclo[CH(CH3)CH2CH2]*": 1, "CH3CH2CHCH2*": 1}, "formation_energy_eV": {"reaction": "4 CH4(g) → CH3CH2CH2CH* + 4 H2(g)", "rev-vdW-DF2": 2.19, "r²SCAN+rVV10": 2.33, "optB88-vdW": 2.23, "RPBE": 3.58, "range": "1.39 eV, 54% of their mean size (0.14 eV without RPBE)", "signs": "agree"}, "in_rev-vdW-DF2": {"bonded": "C to 3 Rh; H to 1 Rh", "bonds_to_the_slab_Å": {"C1–Rh(s)": [2.02, 2.03, 2.19], "H2–Rh(s)": [1.72]}, "own_bonds_Å": {"C1–H2": 1.25, "C1–C3": 1.52, "C3–C6": 1.54, "C6–C9": 1.53}, "bader_charge_e": -0.18, "bader_charges_e": {"C1": -0.31, "C3": 0.06, "C6": 0.06, "C9": 0.02}, "work_function_eV": {"clean": 5.43, "with_it": 4.81}, "d_band_centre_of_the_bonded_atoms_when_clean_eV": -1.77, "largest_move_of_a_slab_atom_Å": 0.1, "wavenumbers_cm-1": "41 61 94 132 180 238 307 369 406 485 595 747 828 854 964 1034 1046 1055 1189 1221 1279 1319 1362 1401 1420 1438 1441 1451 1783 2896 2903 2917 2952 2954 2975 3008", "poses_and_their_eV_above_it_on_the_structures_mesh": [["C to 3 Rh; H to 1 Rh", 0.0], ["C to 2 Rh; H to 1 Rh", 0.17]], "structure_Å": "C1 0.00 0.00 1.45; H2 -1.05 0.61 1.72; C3 0.45 -0.31 2.87; H4 0.41 0.62 3.47; H5 1.51 -0.62 2.83; C6 -0.38 -1.41 3.56; H7 -0.25 -2.35 2.99; H8 0.08 -1.58 4.55; C9 -1.86 -1.09 3.72; H10 -2.01 -0.12 4.23; H11 -2.37 -1.86 4.31; H12 -2.37 -1.04 2.74; Rh(s) -1.46 0.86 0.06; Rh(s) -0.09 -1.49 0.08; Rh(s) 1.26 0.84 0.10"}, "doubts": ["Some of these results are doubtful; see the notes after them."], "notes_on_the_results": {"doubts": ["In DFT 3 of its 5 starts didn't stay whole, and the lowest of those became CH3CH2CH2C* + H*, so this minimum may be a high and short-lived one, whose energy is no guide to how strongly the face binds it."]}, "run_times": ["a search for a fragment's poses with the learned potential PET-MAD (76 atoms): 246 s on 16 vCPUs (AMD EPYC).", "relaxations with a learned potential, and not DFT (76 atoms): 15 s on one shared H100.", "rev-vdW-DF2 relaxation of a slab, 6 runs (64 to 76 atoms): 27 to 273 s each on 16 vCPUs (AMD EPYC).", "rev-vdW-DF2 single point on a slab, with a search for lower electronic states, 3 runs (64 to 76 atoms): 18 to 256 s each on 16 vCPUs (AMD EPYC).", "r²SCAN+rVV10 single point on a slab, with a search for lower electronic states, 2 runs (64 to 76 atoms): 101 to 213 s each on 16 vCPUs (AMD EPYC).", "optB88-vdW single point on a slab, with a search for lower electronic states, 2 runs (64 to 76 atoms): 40 to 84 s each on 16 vCPUs (AMD EPYC).", "RPBE single point on a slab, with a search for lower electronic states, 2 runs (64 to 76 atoms): 29 to 36 s each on 16 vCPUs (AMD EPYC).", "rev-vdW-DF2 force constants of an adsorbate by finite differences in the DFT code, 2 runs (76 atoms): 443 to 634 s each on 16 vCPUs (AMD EPYC)."]}